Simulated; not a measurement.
{"formula": "ZnP2", "space_group": "P4_32_12", "property": "barrier to an ion's migration", "of": {"ion": "Zn", "charge": 2, "mechanism": "vacancy", "path": "the easiest"}, "method": {"name": "r²SCAN in a supercell, on paths from nudged elastic bands in the learned potential PET-MAD", "program": "The DFT code, with UPET 0.3.1 and ASE 3.30 for the paths", "known_error": "For doubly charged ions in crystals without moments we have compared only four barriers with measurements, which plain r²SCAN missed by 0.1 to 0.3 eV, three of them too low."}, "notes": ["The barrier is the least energy, above the lowest form of one isolated vacancy, at which the hops that were found join into an endless path. The energy to make the vacancy, its binding to other defects, and zero-point motion are left out.", "The supercell has 96 atoms and repeats every 10.1 Å, with the crystal's lattice held. The vacancy is made by removing Zn²⁺, against a uniform background charge, so no polaron goes with it.", "The potential's own figures and the size corrections come from structures that the learned potential PET-MAD relaxed and DFT didn't. The potential was trained on r²SCAN, and has no notion of charge.", "Each energy has its own size correction, for the strain between the defect and its periodic copies, which the potential finds in a cell of 192 atoms. By a sum over point charges, the charge's interaction with its copies makes the barrier too high by about 0.5 eV divided by the static permittivity, which wasn't calculated.", "The search follows a limited number of forms and hops, and can miss a lower path.", "Fixed settings of the search for hops, unless a run says otherwise: BFGS relaxes the defect's forms to 0.015 eV/Å or for 150 steps, whichever comes first. Each hop is first relaxed halfway along, in up to 5 of the roomiest ways past the atoms in between. Only hops that may bear on a barrier, and a few more, get a band, by one of those ways. Another way gets one only if its middle lies below that band's top, so a lower way can be missed. A band starts with 5 to 9 images between its ends, and has springs of 1 eV/Å² and the improved tangent. FIRE moves it to 0.3 eV/Å or for 25 steps, and then, with its top image climbing and looser limits for the others, to 0.04 eV/Å or for 80 steps. A band that passes a resting place is split there. A top image that hasn't settled is then moved on its own, by BFGS. A hop is given up if its ends relax to other places, if over 0.12 eV/Å is left on its top image, or if an atom jumps over 2.2 Å between images. In a larger cell BFGS relaxes each form and saddle to 0.01 eV/Å or for 110 steps, with a saddle kept from moving along its band. Any band still running 120 minutes into the search is stopped, and so is any relaxation at 180 minutes.", "Fixed settings of DFT's correction of a hop: it takes up to 10 quasi-Newton steps, which start from the potential's force constants and move no atom over 0.2 Å. They end once the next is predicted to change the energy by under 0.02 eV, or 0.06 after the last that is allowed, and that change is added. A saddle whose first forces reach 0.15 eV/Å (rms) is also tested by a step off it, if any step is left.", "The remaining notes are on the crystal's structure and ground state.", "The gap in r²SCAN is typically 20 to 30% too narrow, by our tests."], "structure": {"cell": {"a": 5.059, "c": 18.432}, "sites": [["Zn", "8b", 0.1374, 0.3457, 0.1991], ["P", "8b", 0.0087, 0.0178, 0.374], ["P", "8b", 0.1808, 0.6967, 0.441]], "relaxed_in": "r²SCAN", "starting_structure": "a measured one from the Crystallography Open Database"}, "values": {"barrier_eV": 1.25, "path_crosses_the_crystal": "along ⟨110⟩, or along a like direction in a separate row", "hops_calculated_in_DFT": [{"between": "two Zn sites", "length_Å": 4.04, "saddle_above_the_lowest_form_eV": 1.25}], "neighbours_of_the_moving_ion": {"at_the_limiting_saddle": "2 P at 2.28 to 2.43 Å", "nearest_other_atom_there": "P at 2.67 Å", "nearest_P_there_had_they_not_moved": "1.88 to 2.61 Å", "nearest_P_when_it_is_on_its_lattice_site": "4 at 2.35 to 2.40 Å"}, "size_correction_in_the_barrier_eV": -0.03, "by_the_learned_potential_alone": {"barrier_eV": 1.31, "energies_along_the_limiting_hop_without_size_correction_eV": [0.0, 0.41, 1.05, 1.28, 1.34, 1.22, 0.75, 0.22, 0.0], "limiting_hop_bows_by_Å": 0.7}}, "ground_state": {"method": "r²SCAN", "program": "dft", "energy_above_hull_meV_per_atom": 0, "magnetic_order": "none"}, "notes_on_the_results": {"notes": ["On the potential's vacancy and saddle, r²SCAN found forces of 0.07 eV/Å (rms). Relaxing them in r²SCAN moved atoms by up to 0.04 Å. That took 1 step for the vacancy and 1 step for the saddle.", "Of 8 candidate hops, the potential has a finished band for 4. With no correction for the cell's size, it has the limiting hop's top at 1.34 eV. The lowest hops that this calculation left to the potential are one of 3.93 Å, with its top at 1.69 eV; one of 3.85 Å, at 1.70 eV; one of 4.15 Å, at 1.78 eV. Those with no finished band include one of 4.84 Å along ⟨101⟩, whose roughly relaxed middle lies at 2.52 eV.", "Joining hops into one network in all three directions takes 1.61 eV, by a calculation that rests partly on structures which only the potential relaxed.", "In the supercell the potential has 1.34 eV for the saddle that limits its own easiest path, and on the same structures, with no atom moved, a second potential, PET-OMat, has 1.18 eV."]}, "run_times": {"this_property": ["The learned potential PET-MAD, relaxations and nudged elastic bands for a vacancy's hops, then single points of the smaller cell in PET-OMat (95 atoms, at least 4 paths, minima and saddles relaxed again with 191 atoms): 2.3 min on 16 vCPUs (AMD EPYC).", "The learned potential PET-MAD, finite-difference Hessian to precondition DFT's steps, 2 runs (95 atoms): 70 to 71 s each on 4 vCPUs (Intel Xeon).", "r²SCAN single point, 4 runs (95 atoms, 1 k-point, charged cell): 10 to 17 s each on 16 vCPUs (AMD EPYC), summing to 53 s.", "Together these used 61 vCPU-minutes."]}}